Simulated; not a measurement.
{"formula": "Sr2Cu3Si", "space_group": "Pmm2", "property": "optical response and colour of a metal", "method": {"name": "r²SCAN", "program": "dft", "known_error": "In our tests on 21 metals, its reflectance near 633 nm missed the measured one by 4 percentage points in the median, but by 19 to 28 in copper, TiN and AuAl₂, and in an earlier test by 38 in VN."}, "notes": ["The spectrum is that of independent particles, without local fields or spin–orbit coupling. The free electrons' damping isn't calculated, but taken as 0.1 eV. The transitions between bands are smeared by 0.1 eV, and their lifetimes, which would smooth peaks and dips, are left out.", "r²SCAN puts the filled d bands of Cu too high, so any transitions from them begin too low, in a true metal by some tenths of an eV.", "The lowest plasmon is taken as the first energy at which ε₁ rises through zero with an ε₂ under 2, or under 5 if that zero is sharp. The strongest peak of energy loss can lie far higher. Over 8 eV ε₁ often grazes zero, so the plasmon can be many eV wide, and another zero could have counted. Its energy hasn't been tested against measurement."], "values": {"unscreened_plasma_energy_of_free_electrons_eV": 3.65, "least_unscreened_plasma_energy_over_polarisations_eV": 2.63, "polarisation_of_plasmon_and_onset": "along a", "lowest_plasmon_eV": 11.18, "interband_onset_eV": null, "reflectance_percent": {"450 nm": 52, "550 nm": 58, "633 nm": 57, "650 nm": 57}, "permittivity_at_633_nm": {"ε1": -6.3, "ε2": 12}, "interband_ε2": {"0.5 eV": 37, "0.75 eV": 31, "1 eV": 37, "1.25 eV": 23, "1.5 eV": 15, "2 eV": 11, "3 eV": 6.0, "5 eV": 4.3}, "plasmonic_quality_−ε1/ε2_at_633_nm": 0.53, "colour_CIELAB": {"L*": 80, "a*": -2, "b*": 5, "C*": 6}, "sunlight_absorbed_by_an_opaque_piece_percent": 42, "daylight_through_a_10_nm_film_percent": 35, "width_of_hyperbolic_range_eV": 0.0, "absorption_of_a_small_sphere_in_water_um2_per_um3": {"400 to 700 nm": 27, "700 to 1350 nm": 5.1}, "mean_interband_ε2_from_800_to_2500_nm": 29}, "structure": {"cell": {"a": 4.226, "b": 4.521, "c": 7.076}, "sites": [["Sr", "1a", 0, 0, 0], ["Sr", "1c", 0.5, 0, 0.4952], ["Cu", "1b", 0, 0.5, 0.3146], ["Cu", "1b", 0, 0.5, 0.6629], ["Cu", "1d", 0.5, 0.5, 0.8403], ["Si", "1d", 0.5, 0.5, 0.1723]], "relaxed_in": "r²SCAN", "starting_structure": "a calculated one from the Alexandria database"}, "ground_state": {"method": "r²SCAN", "program": "dft", "energy_above_hull_meV_per_atom": 79, "magnetic_order": "none"}, "notes_on_the_results": {"notes": ["A reflectance is a flat surface's at normal incidence, and the colour is that of its mirror reflection in daylight. They and ε are means over polarisations. The film is free-standing, and the sunlight is AM1.5G. The sphere is far smaller than the wavelength, and a value for a range is a mean over photon energy.", "The crystal is so anisotropic that the film is calculated from the whole tensor of ε, and not from its mean. The film's value is the daylight that passes through flat grains which are much wider than the wavelength, averaged over all their orientations, for unpolarised light that falls face on. A single crystal 10 nm thick would pass 32 to 39%, depending on its orientation. A film whose grains are far smaller than its thickness would pass 36%, by Bruggeman's effective medium. We haven't tested either model of the grains against a measured film, and grains of a size between them can give a value outside both.", "The free electrons' plasma energy is 3.65 eV (4.3 along a, 2.6 along b and 3.8 along c). The plasmon is given for light polarised along a, where the crystal conducts best. That polarisation's ε₁ first rises through zero at 0.78 eV, but with an ε₂ of 31 that is too damped to count as a plasmon. The lowest zero that is sharp, or has little loss, is the plasmon at 11.18 eV.", "For light polarised along a, the ε₂ of the transitions between bands is already over 1 at 0.3 eV, the lowest energy that is looked at, so no onset is given. A clear window, in which it stays under 1 just above the plasmon, is looked for only where the plasmon lies under 5 eV.", "At 633 nm, by axis, ε is −8.9 + 15i along a, 5.0 + 8.1i along b and −15 + 12i along c. Depending on the polarisation, it reflects 63% along a, 32% along b and 75% along c, a contrast of 42 points by the unrounded values.", "The absorption of a small sphere of it in water has no strong, clear peak between 0.5 and 5 eV, but rises to 99 μm² per μm³ by 5 eV. The sphere's plasmon needs ε₁ near −3.5 and a small ε₂.", "From 0.94 eV to 5.21 eV, ε₁ is negative for one polarisation and positive for another, and that is the widest of several such stretches. But to count as hyperbolic it has to be larger in size than ε₂ in both, and no such range is 0.05 eV wide. Within that stretch it comes nearest at 1.67 eV, where ε is −11 + 15i along a, 12 + 12i along b and −18 + 20i along c."]}, "run_times": {"this_property": ["r²SCAN single point with independent-particle optics (6 atoms, 448 k-points, 224-point k-mesh for the optics, 91 bands, k·p interpolation between the k-points): 71 s on 4 vCPUs (AMD EPYC)."]}}